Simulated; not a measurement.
{"film": "amorphous In–Ga oxide (In:Ga = 3:1)", "defect": "one H in an oxygen vacancy", "series": "Single H atoms in oxygen vacancies in amorphous In–Ga oxide (In:Ga = 3:1), from site to site", "method": "Plane-wave PAW DFT in our DFT code, at the one k-point (¼, ¼, ¼) and at the film's own fixed lattice. r²SCAN found the structures, with the middle of a smooth cutoff at 330 eV in the searches and then at 540 eV. HSE06, DD-PBE0 and HISS are single points at those structures, at 510 eV. DD-PBE0 has 1/ε∞ = 0.255 of exact exchange, by the film's calculated ε∞, and HISS is a double range-separated hybrid. An even number of electrons was relaxed without spin, and then tested for a lower magnetic state in r²SCAN, but in the hybrids only at saddles with a narrow gap. \"HSE06, relaxed\" is no single point, but has each structure converged again in HSE06. At each charge DFT relaxed starting structures about the site, and for a full shell that stayed there a learned potential proposed more. The lowest form at the site was taken, which needn't be the lowest in the cell. Where hops were searched, it then settled, step by step, into any lower minimum that it reaches with its electrons kept, either over less than 0.2 eV or, if that minimum is no hop away, by a way no higher than its lowest hop. Values are for the settled form unless they say otherwise. Only forms with the H on metal were searched, and a hydroxyl beside trapped electrons may lie lower. Further electrons count as the defect's if a metal within 4.2 Å of the H has a good share of them, so their trap may be a new bond beside it. Some starts at −1 moved metals or an O by 1 to 3 Å to make room for one, and how fast such a form arises is unknown. The learned potential followed up only the first round of those starts, and only where that gave a new or lower form. A formation energy has the Fermi level at the conduction edge, counts O from ½O₂ and H from ½H₂ at rest, and has Kumagai and Oba's correction for a charge's images. A level (q/q′) is the Fermi level at which those charges tie. Levels are counted from the same method's conduction edge in the perfect cell, with its atoms at rest, so a negative one is in the gap and a positive one in the band. That edge is at Γ, from a 2×2×2 mesh. Electrons that spread over more than a quarter of the atoms are the band's, and give no value. Atoms' shares and charges, lengths and harmonic wavenumbers are r²SCAN's. A free energy adds the ideal gas and three modes for each atom that comes or goes, and no other change in the film's vibrations or edges. To see whether the glass itself had relaxed, each full shell's form was undone, with any missing O put back in the best of up to 25 holes. A form one hop away wasn't, and may include such a gain. It's the end of one of the lowest few hops, and others may end lower. In, Ga and Zn count as bonded to O within 2.65, 2.35 and 2.5 Å, and to H within 2.45, 2.2 and 2.25. A bond to O is broken or made if it passes that by 0.15 Å on both sides. Coordinates are in Å from the O, the vacant site, the H or the middle of two H.", "film's_making": "The film is modelled by 8 cubic, periodic and stoichiometric cells of 180 atoms, with no surface and no hydrogen of their own. A learned potential cooled each from a melt, at 10 K/ps from 1,900 to 700 K, at no pressure. r²SCAN relaxed the cells to zero pressure, though a cube keeps a shear stress of about 1 GPa, and aged them: it put a vacancy (neutral, and +2) or a proton at each O, or a hydride beside each metal atom, relaxed, undid that and relaxed again, and kept any form that was over 0.04 eV lower with no O–O or metal–metal bond. A wider search can still find lower ones. A sputtered or ALD film isn't made so, and its structure may differ.", "known_errors": "At 34 sites r²SCAN's search was repeated with twice the effort and another seed. Of their 60 forms, 49 kept their energy within 0.05 eV. Seven came out lower, by up to 0.4 eV (about 30% of r²SCAN's gap), and four higher, by up to 0.75. Forms in five compositions were relaxed again in cells eight times as large, in r²SCAN at the lower cutoff and with no new search. Some bare vacancies then gave their electrons to the band, and fell by 0.4 to 1.5 eV (30% of r²SCAN's gap or more), so the small cell can hold forms that a film wouldn't. They were all three neutral ones whose filled level lay within 0.3 eV of the conduction edge, three of 13 from there to 0.7, and seven of nine at +1 within 0.6, but none of 13 deeper forms. With electrons kept at the defect, 39 levels moved by 0.05 eV (root mean square; 4% of that gap), and 81 formation energies by 0.06, but 20 others, in which more than five atoms move over 0.5 Å, by 0.18 (15%). At the same structures, 16 r²SCAN levels differed in VASP by 0.04 eV, and 40 formation energies by 0.07 (root mean squares; 3 and 5% of the gap). From each method's conduction edge, 29 levels lay on average 0.57 eV higher in r²SCAN than in the RPA with G₀W₀'s edge, and 0.40 higher in HSE06 (19 and 14% of G₀W₀'s gap). DD-PBE0's and HISS's differed from the RPA's by 2 and 5% of it (root mean squares), though their gaps are 17% wider. Those tests were made before starts that rearrange the film were added at −1. With about twice the starts, that form's energy then stayed within 0.05 eV at 11 of 16 sites, fell at two, by up to 0.7 eV (about half of r²SCAN's gap), and rose at three, by up to 0.5. In cells eight times as large, 20 forms with two electrons trapped beside one H were relaxed again too. Five of the nine whose filled level lay over r²SCAN's conduction edge or within 0.3 eV of it gave them to the band, but none of 11 deeper ones. With their electrons kept, their levels moved by 0.05 eV (root mean square; 3% of r²SCAN's gap). ", "lab_check": "We found no measured thermodynamic level or formation energy of this defect in an amorphous film, so those and their trends with composition are unchecked. In crystalline ZnO, r²SCAN makes H on an O site a shallow donor, as is observed. Five of hydrogen's harmonic wavenumbers in crystalline ZnO and In₂O₃ were 5.3% from measured ones in r²SCAN (root mean square, with the stretches' anharmonicity taken out), which just misses our bar of 5%. This defect's two were 8% low and 5% high. HSE06's gap of amorphous InGaZnO₄ is 21% under measured ones, and DD-PBE0's and HISS's are 8 to 9% over.", "cell": {"atoms": "In54 Ga18 O108", "side_Å": 13.26, "film's_density_g/cm³": 6.51}, "site": "cell 4, site 170 (In3), an O that was chosen at random, apart from its cell's others", "that_O_in_the_perfect_film": {"its_metals_(and_how_many_O_each_has)": "In at 2.06 Å (5 O), In at 2.07 Å (6 O), In at 2.10 Å (6 O)", "Bader_charge_e": -1.27, "electron's_potential_energy_over_the_mean_at_O_eV": 0.54, "atoms_within_3.5_Å_xyz": "O 0.00 0.00 0.00; In 1.39 -1.15 -1.00; In -1.02 -1.09 1.43; In -1.46 1.36 -0.65; O -2.74 0.11 0.61; O 2.62 -0.21 1.32; O 1.04 -2.77 0.23; O -2.07 -0.16 -2.15; O -0.55 0.56 2.89; O 0.04 2.56 -1.66; O 2.02 0.33 -2.37; O -0.98 2.97 0.93; O -1.96 -2.68 0.09; O 0.45 -2.07 2.72"}, "cell's_gap_eV": {"r²SCAN": 1.29, "HSE06": 2.25, "DD-PBE0": 2.99, "HISS": 3.19, "HSE06, relaxed": 2.3}, "calculated_static_permittivity_in_the_correction": 15.0, "charges": [{"charge": "+1", "starting_structures": "28", "hydrogen_is": "H on metal", "hydrogen": [{"nearest_O_Å": 2.664, "its_metals": "In at 2.00 Å (6 O), In at 2.04 Å (5 O), In at 2.17 Å (5 O)", "Bader_charge_e": -0.49}], "from_the_chosen_site_Å": 0.14, "film's_change": {"furthest_move": "O by 0.27 Å"}, "atoms_within_3.5_Å_xyz": "H 0.00 0.00 0.00; In -0.90 -1.06 1.44; In 1.55 -0.99 -0.88; In -1.44 1.51 -0.60; O -2.57 0.21 0.65; O 0.96 -2.52 0.31; O -1.86 -0.09 -2.03; O 2.55 -0.11 1.13; O -0.42 0.66 2.84; O 0.13 2.58 -1.57; O 2.09 0.44 -2.27; O -1.88 -2.57 0.12; O -0.91 3.06 0.95; O 0.54 -1.96 2.78", "H's_wavenumbers_cm⁻¹": [1114, 986, 683], "formation_energy_eV": {"r²SCAN": 2.61, "HSE06": 2.61, "DD-PBE0": 2.95, "HISS": 3.31, "HSE06, relaxed": 2.63}, "of_which_the_images'_correction_in_r²SCAN_eV": 0.1, "a_lower_form_one_hop_away": {"hop": "from H on metal to a hydroxyl", "barrier_in_r²SCAN_eV": 1.48, "formation_energy_eV": {"r²SCAN": 2.19, "HSE06": 2.05, "DD-PBE0": 2.41, "HISS": 2.92, "HSE06, relaxed": 2.07}}, "to_add_for_a_free_energy_eV": {"for its O, against 0.2 bar of O₂": {"100 °C": -0.39}, "for its H, against 0.05 bar of H₂": {"100 °C": 0.29, "250 °C": 0.41}, "note": "Those two gases can't be in equilibrium together. In H₂, water sets a far lower potential for O, which wasn't calculated."}}, {"charge": "0", "starting_structures": "7, of which 7 gave electrons to the conduction band", "no_form": "r²SCAN found none here, and the hybrids weren't tried."}, {"charge": "−1", "starting_structures": "85, of which 68 gave electrons to the conduction band, 1 went to another place or bonding and 2 trapped their charge elsewhere in the film", "hydrogen_is": "H on metal", "hydrogen": [{"nearest_O_Å": 2.454, "its_metals": "In at 1.88 Å (6 O), In at 2.19 Å (5 O), In at 2.25 Å (5 O)", "Bader_charge_e": -0.48}], "trapped_electrons": {"of_the_highest_filled_level": "In with 4 O has 26% (and gains 0.73 e), In with 5 O has 11% (and gains 0.27 e)", "closest_of_those_metals": "In–In at 2.94 Å, against 3.49 in the perfect film"}, "from_the_chosen_site_Å": 0.43, "film's_change": {"furthest_move": "O by 1.59 Å", "move_over_0.5_Å": "1 O", "bonds_broken": "1 In–O", "bonds_made": "2 In–O"}, "atoms_within_3.5_Å_xyz": "H 0.00 0.00 0.00; In -1.12 -1.17 0.95; In 1.12 -1.11 -1.52; In -1.44 1.45 -0.94; O -0.64 0.11 -2.37; O 2.45 -0.16 0.86; O -0.66 0.55 2.50; O 0.71 -2.58 -0.18; O -2.70 0.16 0.16; O 0.34 -2.08 2.33; O -1.06 2.99 0.58; In 1.49 -0.38 2.90; O 0.06 2.69 -1.97; O 2.06 0.24 -2.74; O -2.14 -2.67 -0.38; In 0.07 2.58 2.30", "H's_wavenumbers_cm⁻¹": [1255, 875, 810], "trapped_electrons'_Kohn–Sham_level_eV": {"r²SCAN": 0.11, "HSE06": -0.32, "DD-PBE0": -0.99, "HISS": -0.73, "HSE06, relaxed": -0.57}, "formation_energy_eV": {"r²SCAN": 5.0, "HSE06": 4.71, "DD-PBE0": 4.42, "HISS": 4.82, "HSE06, relaxed": 4.62}, "of_which_the_images'_correction_in_r²SCAN_eV": 0.06, "to_add_for_a_free_energy_eV": {"for its O, against 0.2 bar of O₂": {"100 °C": -0.39}, "for its H, against 0.05 bar of H₂": {"100 °C": 0.3}, "note": "Those two gases can't be in equilibrium together. In H₂, water sets a far lower potential for O, which wasn't calculated."}}], "level_(+1/−1)_from_the_conduction_edge_eV": {"r²SCAN": 1.19, "HSE06": 1.05, "DD-PBE0": 0.73, "HISS": 0.76, "HSE06, relaxed": 1.0}, "that_level_with_the_lower_forms_one_hop_away_eV": {"r²SCAN": 1.41, "HSE06": 1.33, "DD-PBE0": 1.0, "HISS": 0.95, "HSE06, relaxed": 1.28}, "stable_charge_at_the_conduction_edge,_before_any_hop": {"r²SCAN": "+1", "HSE06": "+1", "DD-PBE0": "+1", "HISS": "+1", "HSE06, relaxed": "+1"}, "those_methods_agree_on_it": true, "formation_energy_of_this_site's_vacancy_with_no_H,_before_any_settling_elsewhere,_by_charge_eV": {"+2": {"r²SCAN": 2.5, "HSE06": 2.55, "DD-PBE0": 3.21, "HISS": 3.66, "HSE06, relaxed": 2.55}, "0": {"r²SCAN": 3.39, "HSE06": 3.2, "DD-PBE0": 3.24, "HISS": 3.74}}, "energy_of_filling_it_from_H₂,_for_each_H,_with_electrons_at_the_conduction_edge_eV": {"from charge 0 to +1": {"r²SCAN": -0.78, "HSE06": -0.59, "DD-PBE0": -0.29, "HISS": -0.43}, "from charge +2 to +1": {"r²SCAN": 0.11, "HSE06": 0.06, "DD-PBE0": -0.27, "HISS": -0.36, "HSE06, relaxed": 0.08}}, "notes": ["At charge −1, in r²SCAN, the highest filled level lies over the conduction edge or within 0.3 eV of it, so in a larger cell the band may take its electrons.", "At charge −1, a start in which the vacancy or its H went to another place or bonding lay 0.4 eV lower in the search."], "note_on_the_runs": "A run of rough relaxations has up to four, with the time of all and the steps of the longest.", "run_times": ["rough r²SCAN relaxations of a search, in our DFT code, 12 runs (180 atoms): 70 to 500 s each on 8 vCPUs (AMD EPYC).", "relaxations with a learned potential, and not DFT (180 atoms): 9 s on one shared H100.", "rough r²SCAN relaxations of a search, in our DFT code, 30 runs (180 atoms): 140 to 1,592 s each on 4 vCPUs (AMD EPYC, AMD EPYC 9755, Intel Xeon).", "r²SCAN relaxation and single point, in our DFT code, 3 runs (180 atoms): 216 to 373 s each on 8 vCPUs (AMD EPYC, AMD EPYC 9755).", "single points in HSE06, DD-PBE0, HISS, with the search for lower states, in our DFT code, 2 runs (180 atoms): 41 to 59 s each on one H100.", "HSE06 relaxation and single point, in our DFT code, 2 runs (180 atoms): 26 to 27 s each on one H100.", "single points in HSE06, DD-PBE0, HISS, with the search for lower states, in our DFT code, 2 runs (180 atoms): 39 to 41 s each on one H200.", "HSE06 relaxation and single point, in our DFT code, 2 runs (180 atoms): 22 to 24 s each on one H200.", "r²SCAN force constants by finite differences, in our DFT code, 3 runs (180 atoms): 203 to 340 s each on 8 vCPUs (AMD EPYC, AMD EPYC 9755).", "the molecule O₂ in each method, in our DFT code (2 atoms): 43 s on one H200.", "the molecule H₂ in each method, in our DFT code (2 atoms): 44 s on one H200.", "rough r²SCAN relaxations of a search, in our DFT code (180 atoms): 8 s on one H200.", "r²SCAN relaxation and single point, in our DFT code (180 atoms): 12 s on one H200.", "single points in r²SCAN, HSE06, DD-PBE0, HISS, with the search for lower states, in our DFT code (180 atoms): 150 s on one H200.", "single points in HSE06, with the search for lower states, in our DFT code (180 atoms): 41 s on one H200."]}